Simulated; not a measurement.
{"formula": "BaMg2Au4Zn", "space_group": "R-3m", "property": "orbital make-up of the electronic states", "method": {"name": "r²SCAN, with Löwdin's projections of the states", "program": "our DFT code", "known_error": "In our tests on 61 crystals, our DFT code and VASP agreed within 0.05 eV on a centre and 1 point on a share nine times in ten, but another choice of orbitals often changes a share by 10 to 60% of itself, and typically moves a centre by 0.1 eV, or by 0.3 for an early metal's d and 0.7 for a metal's p."}, "notes": ["Our DFT code projects the states on free atoms' orbitals, made orthogonal by Löwdin's method, and our own script averages over energy, so counts and shares are approximate.", "A shell's centre is the mean energy of the middle 80% of its filled states, over all its element's atoms, and its marks are the means around their 10% and 90% points. Its count includes its share of the bonds, so a formally empty shell has one too.", "In our tests against measurement (in arXiv:1505.05245 and arXiv:2007.11150), r²SCAN put the d states of Zn and Cd 1.6 to 3.2 eV too high.", "Energies are from the Fermi level, and states are counted down to −12 eV, or −17 for Ba 5p and Zn 3d. A shell may have gaps between its marks, so its centre is a mean and needn't be a level. Weight in a distant band can pull a mark far out, and the centre too.", "Densities of states are of both spins, and are converged to about 5%, except beside narrow peaks and in dips. Those at the Fermi level are averaged over about 0.1 eV, so beside a steep edge they take in its tail.", "The empty d shell of Ba is projected on for the shares, and not for the counts.", "The d shell of Ba is wide enough to take in part of the neighbours' states, so its weight at the Fermi level can be too high.", "These states are calculated without spin–orbit coupling, which would split Au 5d and Ba 5p."], "caution": "Some of these results are doubtful; see the notes after them.", "structure": {"cell": {"a": 4.555, "c": 29.017}, "sites": [["Ba", "3a", 0, 0, 0], ["Mg", "6c", 0, 0, 0.231], ["Au", "6c", 0, 0, 0.1348], ["Au", "6c", 0, 0, 0.4085], ["Zn", "3b", 0, 0, 0.5]], "relaxed_in": "r²SCAN", "starting_structure": "a calculated one from the Alexandria database"}, "values": {"filled_shells": {"Ba 5p": {"electrons_per_atom": 6.0, "centre_eV": -13.81, "lower_mark_eV": -14.0, "upper_mark_eV": -13.7}, "Au 5d": {"electrons_per_atom": 9.8, "centre_eV": -4.87, "lower_mark_eV": -6.0, "upper_mark_eV": -3.8}, "Zn 3d": {"electrons_per_atom": 10.0, "centre_eV": -7.83, "lower_mark_eV": -8.0, "upper_mark_eV": -6.8}}, "states_at_the_fermi_level_per_eV_per_atom": 0.4, "mean_states_per_eV_per_atom_in_ranges_from_the_fermi_level": {"−1.5 to 0 eV": 0.29, "−0.3 to 0 eV": 0.33, "0 to 0.3 eV": 0.41, "0 to 1.5 eV": 0.39}, "shares_at_the_fermi_level_percent": {"Ba 5d": 25, "Au 5d": 6, "the rest": 69}, "states_at_the_fermi_level_per_eV_per_atom_of_its_element": {"Ba 5d": 0.79, "Au 5d": 0.049, "Zn 3d": 0.004}}, "ground_state": {"method": "r²SCAN", "program": "our DFT code", "energy_above_hull_meV_per_atom": 83, "magnetic_order": "none"}, "notes_on_the_results": {"notes": ["Within 1.5 eV of the Fermi level the density of states, per eV and atom and averaged over about 0.1 eV, is highest (0.43) at +0.35 eV. Within 1.5 eV of the Fermi level it is lowest (0.25) at −0.75 eV.", "The rest of the states lies in shells that aren't named, such as most elements' outer s, or in no orbital, as between the atoms. At the Fermi level it is so large that the named shells are a poor description. Most metals' empty p shells aren't projected on, so their neighbours' counts and shares take in part of that weight."]}, "run_times": {"this_property": ["Our DFT code, r²SCAN single point with density of states, 2 runs (8 atoms, 9×9×9 k-mesh, 17×17×17 k-mesh for the density of states): 24 to 31 s each on 16 vCPUs (AMD EPYC).", "Of these, the runs added for the analysis of the shells (methods run: r²SCAN) used 6.4 vCPU-minutes.", "Of these, the runs added for the analysis of the Fermi level (methods run: r²SCAN) used 8.3 vCPU-minutes.", "A calculation may also rest on runs that weren't added for it."]}}